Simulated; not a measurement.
{"step": "acac* + N2H4* → Hacac* + NH2NH*", "abbreviations": {"Hacac": "acetylacetone (enol), C5H8O2", "acac": "acetylacetonate, C5H7O2"}, "face": "Ir(111)", "about": "Part of a network of reactions for the thermal atomic layer deposition of Ir on itself. The slab was cut from the crystal at rev-vdW-DF2's lattice (a = 3.859 Å), and is 11.1 Å thick, with its lowest 67% of atoms held. In rev-vdW-DF2's tests of this slab with Cl, CO and an adatom, a finer k-mesh than the energies' moved an energy of adsorption by up to 0.02 eV (1.0%), a wider cell (where the site was the same) by 0.05 eV (2.3%), and more held layers by 0.06 eV (2.9%), where the percentages are of those energies' mean size.", "method": "Plane-wave PAW DFT in our DFT code. rev-vdW-DF2 made the structures and vibrations, from starts that learned potentials proposed, and r²SCAN+rVV10, optB88-vdW and RPBE are single points on those structures. optB88-vdW is close kin to rev-vdW-DF2, so their agreement shows little, and RPBE has no dispersion, so it binds large fragments too weakly. A star marks what is adsorbed. Each fragment is alone in its cell on a clean face, where a film that grows is crowded and rough. Energies are electronic, with no zero-point energy unless they say so. The slab is Ir96, with its lowest 64 atoms held, in a cell of 1.03 nm² by 30 Å, with a dipole correction. Its k-mesh is 2×2 shifted for structures and 3×3 shifted for energies, which are extrapolated from a Gaussian smearing of 0.2 eV. Each energy had a search for lower electronic states. rev-vdW-DF2's also tested for a magnet, and the other methods have spin only where it found one. Wavenumbers are with the slab held still, so by the reduced mass the stretch of a bond to one of its atoms is too low, by up to about half where that atom is much the lighter. Reactants and products are each at their lowest found, and apart, from runs that aren't among those timed here. Atoms count as bonded within 1.22 times the sum of their covalent radii plus 0.1 Å, and hollows of different stacking aren't told apart.", "search": "The learned potential PET-MAD began 18 scans and 40 guesses with the bonds half made, and refined the lowest, which it also tried at 24 other places. Another learned potential climbed from 32 copies of the lowest tops. DFT tried 2 of the lowest paths, and a lower one may exist. Moves between sites and conformers are taken to be faster than the step. One calculator jumped between all these structures, which is the likely cause of any warning on its trajectory's energy.", "known_errors": ["Against 15 barriers of small molecules on Ru, Rh, Ir and NiAl, derived from measurements (three are those of functionals that match molecular beams, one of them RPBE), the mean absolute error was 0.41 eV (46% of the mean size) in rev-vdW-DF2, 0.50 (55%) in r²SCAN+rVV10, 0.35 (39%) in optB88-vdW and 0.16 (18%) in RPBE. On average rev-vdW-DF2 put the 7 from the gas 0.56 eV (77%) too low, the 5 splittings on the surface 0.29 eV (31%) too low and the 3 recombinations 0.28 eV (22%) too high. In rev-vdW-DF2, 29 differences between them of over 0.2 eV (0.87 on average) were 58% off, and 86% had the right sign. So rev-vdW-DF2 missed our pass mark (0.2 eV and 25%, with differences under 50% off and 85% right in sign). RPBE met it. Trends between faces are barely tested. No measured case had a halogen, a precursor or a large ligand, or was on Mo or a silicide.", "A random 162 steps were searched again on PET-MAD alone, about three times as hard and from another seed. In rev-vdW-DF2 its top was over 0.1 eV lower (about 14% of a typical barrier) in 24, and that much higher in 11. Only 10 of the lower ones were converged saddles that lead to the products, and those were at most 0.5 eV lower.", "As a test of the program alone, VASP made r²SCAN+rVV10 single points on the same structures for 1099 steps of smaller fragments without spin. Its barriers differed from our DFT code's by a mean 0.004 eV (0.6% of their mean size), and by at most 0.03."], "outcome": "The top is a saddle that was converged on DFT's forces, with a negative curvature along its mode. DFT relaxations from its two sides gave the structures before and after it. Those could stop at 0.05 eV/Å, so either may be a shelf and no true minimum.", "top_above_the_reactants_eV": {"rev-vdW-DF2": 0.17, "r²SCAN+rVV10": 0.18, "optB88-vdW": 0.16, "RPBE": 0.39, "range": "0.23 eV, 102% of their mean size (0.02 eV without RPBE)"}, "reaction_energy_eV": {"rev-vdW-DF2": -0.22, "r²SCAN+rVV10": -0.28, "optB88-vdW": -0.18, "RPBE": -0.09, "range": "0.19 eV, 99% of their mean size (0.10 eV without RPBE)", "signs": "agree"}, "rates": {"about": "By transition-state theory, at kT/h over the highest in free energy of the top and the two sides, with no tunnelling, diffusion or count of equivalent paths. Where two fragments meet, a constant is per site, and is to be multiplied by both coverages. The adsorbate's atoms vibrate harmonically on a rigid slab, with imaginary modes and those under 50 cm⁻¹ raised to that, which understates the entropy of what is loosely bound.", "°C": [200, 300, 400], "forward": {"rev-vdW-DF2_zero_point_change_to_the_top_eV": -0.13, "rev-vdW-DF2_prefactor_over_the_top_at_300_°C_per_s": "2.3e+12", "log10_rate_constant_per_s": {"rev-vdW-DF2": [11.9, 12.0, 12.1], "r²SCAN+rVV10": [11.8, 11.9, 12.0], "optB88-vdW": [12.0, 12.0, 12.1], "RPBE": [9.5, 10.0, 10.4], "range": [2.5, 2.0, 1.7], "range_without_RPBE": [0.2, 0.1, 0.1]}}, "backward": {"rev-vdW-DF2_zero_point_change_to_the_top_eV": -0.13, "rev-vdW-DF2_prefactor_over_the_top_at_300_°C_per_s": "8.0e+12", "log10_rate_constant_per_s": {"rev-vdW-DF2": [10.1, 10.6, 11.0], "r²SCAN+rVV10": [9.3, 10.0, 10.5], "optB88-vdW": [10.5, 11.0, 11.3], "RPBE": [9.1, 9.8, 10.3], "range": [1.4, 1.2, 1.0], "range_without_RPBE": [1.2, 1.0, 0.8]}}}, "in_rev-vdW-DF2": {"apart": {"acac*": "O to 1 Ir (×2); C to 1 Ir (×2)", "N2H4*": "N to 1 Ir (×2)", "Hacac*": "O to 1 Ir (×2); C to 1 Ir (×2)", "NH2NH*": "N to 2 Ir; N to 1 Ir"}, "along_the_path": {"before": {"eV_against_the_top_on_the_structures_mesh": -0.18, "parting_N18–H19_Å": 1.05, "forming_O14–H19_Å": 1.91, "bonded": "O to 1 Ir (×2); C to 1 Ir (×2); N to 1 Ir (×2)"}, "top": {"eV_against_the_top_on_the_structures_mesh": 0.0, "parting_N18–H19_Å": 1.27, "forming_O14–H19_Å": 1.28, "bonded": "O to 1 Ir (×2); C to 1 Ir (×2); N to 1 Ir (×2)"}, "after": {"eV_against_the_top_on_the_structures_mesh": -0.15, "parting_N18–H19_Å": 1.72, "forming_O14–H19_Å": 1.02, "bonded": "O to 1 Ir (×2); C to 1 Ir (×2); N to 1 Ir (×2)"}}, "at_the_top": {"bonds_to_the_slab_Å": {"O6–Ir(s)": [2.16], "C7–Ir(s)": [2.16], "C9–Ir(s)": [2.14], "O14–Ir(s)": [2.15], "N15–Ir(s)": [2.18], "N18–Ir(s)": [2.09]}, "own_bonds_Å": {"C1–C5": 1.5, "C5–O6": 1.28, "C5–C7": 1.45, "C7–C9": 1.53, "C9–C10": 1.52, "C9–O14": 1.44, "N15–N18": 1.47, "N18–H19": 1.27}, "bader_charge_e": -0.51, "bader_charges_e": {"C1": 0.01, "C5": 0.78, "O6": -1.08, "C7": -0.1, "C9": 0.36, "C10": 0.02, "O14": -0.99, "N15": -0.65, "N18": -0.7}, "work_function_eV": {"clean": 5.75, "with_it": 3.93}, "d_band_centre_of_the_bonded_atoms_when_clean_eV": -2.13, "largest_move_of_a_slab_atom_Å": 0.1, "wavenumbers_cm-1": "1075i 11i 101 121 139 151 168 212 234 239 244 270 294 346 368 387 426 493 516 531 575 589 602 622 765 794 848 880 910 955 968 982 1024 1065 1076 1118 1136 1174 1309 1318 1338 1347 1390 1410 1413 1430 1455 1465 1519 1613 2898 2932 2980 2998 3001 3032 3041 3275 3337 3373", "structure_Å": "C1 0.00 0.00 3.62; H2 -0.90 0.59 3.36; H3 0.36 0.36 4.60; H4 -0.27 -1.06 3.70; C5 1.07 0.22 2.59; O6 1.73 -0.79 2.19; C7 1.32 1.58 2.14; H8 0.69 2.31 2.68; C9 2.76 2.08 2.06; C10 3.67 1.58 3.17; H11 3.68 0.48 3.18; H12 3.31 1.94 4.15; H13 4.71 1.90 3.03; O14 2.65 3.51 2.10; N15 5.60 5.69 2.10; H16 4.88 6.35 2.43; H17 6.41 5.70 2.74; N18 5.00 4.35 2.03; H19 3.79 4.05 2.25; H20 5.68 3.71 2.46; Ir(s) 2.10 -0.84 0.06; Ir(s) 0.68 1.54 0.08; Ir(s) 3.44 1.55 0.10; Ir(s) 2.10 3.94 0.06; Ir(s) 6.15 6.26 0.06; Ir(s) 4.87 3.91 -0.02"}}, "run_times": ["a search for a fragment's poses with the learned potential PET-MAD (110 atoms): 351 s on 16 vCPUs (AMD EPYC).", "a search for a step's saddles with the learned potential PET-MAD (116 atoms): 1,966 s on 16 vCPUs (AMD EPYC).", "rev-vdW-DF2 search for a saddle and its ends in our DFT code, with the learned potential PET-MAD choosing the steps (116 atoms): 1,151 s on 16 vCPUs (AMD EPYC).", "rev-vdW-DF2 relaxation of a slab in our DFT code (96 atoms): 58 s on 16 vCPUs (AMD EPYC).", "rev-vdW-DF2 single point on a slab in our DFT code, with a search for lower electronic states, 3 runs (96 to 116 atoms): 37 to 837 s each on 16 vCPUs (AMD EPYC).", "r²SCAN+rVV10 single point on a slab in our DFT code, with a search for lower electronic states, 2 runs (96 to 116 atoms): 276 to 539 s each on 16 vCPUs (AMD EPYC).", "optB88-vdW single point on a slab in our DFT code, with a search for lower electronic states, 2 runs (96 to 116 atoms): 70 to 115 s each on 16 vCPUs (AMD EPYC).", "RPBE single point on a slab in our DFT code, with a search for lower electronic states, 2 runs (96 to 116 atoms): 52 to 88 s each on 16 vCPUs (AMD EPYC).", "searches for saddles and their ends with a learned potential, and not DFT (116 atoms): 19 s on one shared H100.", "rev-vdW-DF2 force constants of an adsorbate by finite differences in our DFT code, 4 runs (116 atoms): 1,127 to 1,305 s each on 16 vCPUs (AMD EPYC)."]}